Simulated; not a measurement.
{"formula": "GdCuO2", "space_group": "R-3m", "property": "Mössbauer parameters", "of": {"nucleus": "155Gd"}, "method": {"name": "r²SCAN", "program": "dft", "known_error": "In our tests its isomer shifts missed 17 measured ones by 0.02 mm/s on average, of a range of 0.7."}, "notes": ["The parameters are for atoms at rest. Velocities are for the γ ray of 86.5 keV. The coupling is eQVzz, for the ground level's tabulated quadrupole moment Q of +1270 mb (Stone, IAEA, INDC(NDS)-0833, 2021).", "The isomer shift is against a source in SmPd₃, from the density at the nucleus by a straight line that is fitted to the measured shifts of 17 sites. Thirteen of those sites are in closely related silicides, and none is in an oxide. In our tests on three metals, Vzz was 0.4 to 1.6 times the measured one.", "Spin–orbit coupling is left out, which can move the gradients at and beside Gd. In our tests it moved some heavy elements' by next to nothing, and Bi's in Bi₂Se₃ by over half.", "The gradients are those of the magnetic state, whose order, uneven filling of the orbitals or slight distortion can give a site a gradient or an asymmetry that the structure's symmetry forbids.", "The remaining notes are on the crystal's structure and ground state.", "r²SCAN binds monovalent Cu in oxides too weakly against divalent Cu and the metal, by about 0.1 eV for each Cu atom in our test against measurement. So it makes Cu₂O unstable against CuO and Cu, though the real one is stable.", "The gap in r²SCAN is typically 20 to 30% too narrow, by our tests.", "r²SCAN can choose the wrong magnetic order, or give one to a crystal that really has none."], "structure": {"cell": {"a": 3.612, "c": 16.998}, "sites": [["Gd", "3a", 0, 0, 0], ["Cu", "3b", 0, 0, 0.5], ["O", "6c", 0, 0, 0.3939]], "relaxed_in": "r²SCAN", "starting_structure": "a calculated one, made by putting other elements into a structure from the Materials Project or the Crystallography Open Database and relaxing it with the learned potential PET-OMat"}, "values": {"sites": {"Gd": {"isomer_shift_mm_per_s": 0.54, "quadrupole_coupling_mm_per_s": 11.0, "Vzz_1e21_V_per_m2": 25.0, "asymmetry": 0.0, "Vzz_axis": "along c"}}}, "ground_state": {"method": "r²SCAN", "program": "dft", "energy_above_hull_meV_per_atom": 22, "magnetic_order": "antiferromagnetic"}, "notes_on_the_results": {"notes": ["No hyperfine field is given, since in our tests at Eu and Gd its contact part was 3 to 8 times the whole measured field."]}, "run_times": {"this_property": ["r²SCAN single point with electric field gradients (8 atoms, 392 k-points, spin-polarised): 32 s on 16 vCPUs (AMD EPYC)."]}}